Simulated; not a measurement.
{"formula": "MoTe2", "space_group": "P6_3/mmc", "property": "a dopant's or impurity's charge states, levels and formation energy", "of": {"defect": "Pb on Mo's site"}, "series": ["Guests on Mo's site in MoTe2 (P6_3/mmc)", "Pb on Mo's site in different crystals"], "results": {"r²SCAN+rVV10": {"method": {"name": "r²SCAN+rVV10 supercell at one k-point, searched from several starting structures in PBEsol, corrected for its size, and set against HSE06's band edges, with the energies of the states that are stable or nearly so from a larger supercell of 114 atoms at four k-points", "program": "VASP 6.6.1 for the supercells and the alignment of the band edges, and our DFT code for the host's permittivities, gap in HSE06 and competing phases, with our own scripts for the search, the relaxations and the size correction", "known_error": "As it's run here, against 16 measured levels of s and p elements on a site (12 in Si or Ge), this method was 0.09 eV off on average, or 7% of the gap (34% at worst), where guessing mid-gap is 31% off. That passed our mark. It gave no value for 2 more. The tests of the method as it's run here weren't blind: the calculation, and our rules for which values count, were refined after results on those cases had been seen, though nothing was fitted to them. Formation energies were checked only for 8 interstitial 3d metals in Si, and were 0.43 eV (16%) from measured ones on average, and mostly too low.", "formation_energies": "They are VASP's, all lowered by 0.02 eV, which is our DFT code's difference from it on single points at a charge of −1, each with its own elements. That is because VASP's PAW files here are lighter."}, "values": {"host_band_gap_in_HSE06_eV": 1.19, "stable_charges": [1, 0, -1, -2], "further_charges_may_be_stable": true, "transition_levels": [{"charges": "+1/0", "above_valence_band_eV": 0.32, "below_conduction_band_eV": 0.87}, {"charges": "0/-1", "above_valence_band_eV": 0.55, "below_conduction_band_eV": 0.64}, {"charges": "-1/-2", "above_valence_band_eV": 0.91, "below_conduction_band_eV": 0.28}], "formation_energy_with_fermi_level_at_valence_band_top_eV": {"+1": 3.29, "0": 3.61, "-1": 4.16, "-2": 5.06, "-3": 6.5, "-4": 8.17}, "formation_energy_with_fermi_level_in_mid_gap_eV": 3.56, "growth_for_these_energies": {"favours_the_defect": "most", "chemical_potentials_from_elements_at_0_K_eV": {"Pb": -0.97, "Mo": -0.92}, "in_equilibrium_with": ["elemental Te", "solid PbTe from the Materials Project"]}, "capture_of_a_carrier": {"check_of_the_relaxation_energy": {"method": "r²SCAN+rVV10 in VASP, on its own structures, corrected for each cell's size", "in_the_first_supercell_at_one_k_point_eV": 0.01, "in_114_atoms_with_four_k_points_eV": 0.03}, "charge_before": 0, "captures": "electron", "zero_phonon_line_eV": 0.64, "relaxation_energy_eV": 0.01, "mean_phonon_energy_meV": null, "huang_rhys_factor": null, "classical_barrier_to_nonradiative_capture_eV": null, "emission_peak_if_radiative_eV": 0.63, "emission_width_at_300_K_eV": 0.06}}, "bader_charges": {"method": "Bader's partition of r²SCAN+rVV10's density in our DFT code, on VASP's structures and spins, in units of e. They are usually much smaller than formal charges.", "by_the_cell's_charge": {"+2": {"guest": 0.6, "atom_that_it_replaces": 0.68, "nearest_neighbours": [{"element": "Mo", "count": 2, "mean_charge": 0.71, "in_the_perfect_crystal": 0.68}, {"element": "Te", "count": 6, "mean_charge": -0.26, "in_the_perfect_crystal": -0.34}]}, "+1": {"guest": 0.65, "atom_that_it_replaces": 0.68, "nearest_neighbours": [{"element": "Te", "count": 6, "mean_charge": -0.32, "in_the_perfect_crystal": -0.34}]}, "0": {"guest": 0.65, "atom_that_it_replaces": 0.68, "nearest_neighbours": [{"element": "Te", "count": 6, "mean_charge": -0.35, "in_the_perfect_crystal": -0.34}]}, "−1": {"guest": 0.64, "atom_that_it_replaces": 0.68, "nearest_neighbours": [{"element": "Mo", "count": 1, "mean_charge": 0.66, "in_the_perfect_crystal": 0.68}, {"element": "Te", "count": 6, "mean_charge": -0.38, "in_the_perfect_crystal": -0.34}]}, "−2": {"guest": 0.59, "atom_that_it_replaces": 0.68, "nearest_neighbours": [{"element": "Mo", "count": 2, "mean_charge": 0.63, "in_the_perfect_crystal": 0.68}, {"element": "Te", "count": 6, "mean_charge": -0.42, "in_the_perfect_crystal": -0.34}]}}}, "second_code": {"method": "Our DFT code repeated the stable states in r²SCAN+rVV10 as single points on VASP's structures and spins, with its own PAW files and its own energies of the elements. It then searched each for a lower electronic state, with the spin free and the atoms held. The structures, the band edges, any change in a larger supercell and any hydrogen-like estimate are taken from the first calculation, so those aren't checked.", "levels_above_valence_band": {"(+1/0)": {"VASP_eV": 0.32, "dft_eV": 0.32, "difference_as_percent_of_the_gap": 0.2}, "(0/−1)": {"VASP_eV": 0.55, "dft_eV": 0.55, "difference_as_percent_of_the_gap": 0.2}, "(−1/−2)": {"VASP_eV": 0.91, "dft_eV": 0.93, "difference_as_percent_of_the_gap": 1.8}}, "formation_energy_from_the_elements_in_mid_gap": {"VASP_eV": 3.53, "dft_eV": 3.51, "difference_as_percent": -0.6}, "search_by_charge": {"+2": "It found no state more than 0.05 eV lower.", "+1": "It found no state more than 0.05 eV lower.", "0": "It found no state more than 0.05 eV lower.", "−1": "It found no state more than 0.05 eV lower.", "−2": "It found no state more than 0.05 eV lower."}}, "g0w0": {"method": "Our DFT code ran G₀W₀ from r²SCAN, without spin–orbit coupling, on the host's own cell, with a k-mesh of 5×5×2, and on the defect's closed shells, with the supercell's 54 sites and one k-point. A closed shell's quasiparticle gives the level with the atoms held, and our own code corrects that for the cell's size, taking its charge as a point. It also adds the change that treating the layers as dielectric slabs makes to r²SCAN+rVV10's level in that cell. VASP's energy of the relaxation that follows is added where an electron leaves, and subtracted where one arrives. A level that takes several electrons at once is the mean of its steps. These levels weren't converged in the cell's size or checked against measurements, and a d or f level can depend strongly on the functional from which G₀W₀ starts.", "host's_gap_eV": 1.09, "levels": {"(−1/−2)": {"r²SCAN+rVV10's_level_as_percent_of_HSE06's_gap": 76, "G₀W₀'s_level_above_its_valence_band_eV": 0.83, "as_percent_of_its_gap": 76, "steps": [{"from_charge": -2, "to_charge": -1, "G₀W₀'s_level_with_the_atoms_held_eV": 0.82, "r²SCAN+rVV10's_relaxation_energy_eV": 0.13, "change_in_a_larger_supercell_eV": -0.13}]}}}}, "HSE06": {"method": {"name": "HSE06 supercell at one k-point, with the atoms relaxed from where r²SCAN+rVV10 left them after a search in PBEsol, and corrected for its size, with r²SCAN+rVV10's changes of energy in a larger supercell of 114 atoms at four k-points", "program": "Our DFT code, after the semilocal runs in VASP 6.6.1, with our own scripts for the search, the relaxations and the size correction", "known_error": "As it's run here, against 18 measured levels of s and p elements on a site (13 in Si or Ge), this method was 0.08 eV off on average, or 9% of the gap (36% at worst), and mostly too high, where guessing mid-gap is 32% off. That passed our mark. The tests of the method as it's run here weren't blind: the calculation, and our rules for which values count, were refined after results on those cases had been seen, though nothing was fitted to them."}, "values": {"host_band_gap_eV": 1.21, "stable_charges": [1, 0, -1, -2], "further_charges_may_be_stable": true, "transition_levels": [{"charges": "+1/0", "above_valence_band_eV": 0.2, "below_conduction_band_eV": 1.01}, {"charges": "0/-1", "above_valence_band_eV": 0.39, "below_conduction_band_eV": 0.82}, {"charges": "-1/-2", "above_valence_band_eV": 0.9, "below_conduction_band_eV": 0.31}], "capture_of_a_carrier": {"check_of_the_relaxation_energy": {"method": "r²SCAN+rVV10 in VASP, on its own structures, corrected for each cell's size", "in_the_first_supercell_at_one_k_point_eV": 0.01, "in_114_atoms_with_four_k_points_eV": 0.03}, "charge_before": 0, "captures": "electron", "zero_phonon_line_eV": 0.82, "relaxation_energy_eV": 0.03, "mean_phonon_energy_meV": null, "huang_rhys_factor": null, "classical_barrier_to_nonradiative_capture_eV": null, "emission_peak_if_radiative_eV": 0.79, "emission_width_at_300_K_eV": 0.09}}}, "DD-RSH-CAM": {"method": {"name": "DD-RSH-CAM supercell at one k-point, with the atoms relaxed from where r²SCAN+rVV10 left them after a search in PBEsol, and corrected for its size, with r²SCAN+rVV10's changes of energy in a larger supercell of 114 atoms at four k-points", "program": "Our DFT code, after the semilocal runs in VASP 6.6.1, with our own scripts for the search, the relaxations and the size correction", "known_error": "As it's run here, against 16 measured levels of s and p elements on a site (13 in Si or Ge), this method was 0.10 eV off on average, or 10% of the gap (42% at worst), and mostly too high, where guessing mid-gap is 31% off. That passed our mark. It gave no value for 2 more. The tests of the method as it's run here weren't blind: the calculation, and our rules for which values count, were refined after results on those cases had been seen, though nothing was fitted to them."}, "values": {"host_band_gap_eV": 1.14, "stable_charges": null, "transition_levels": [{"charges": "+1/0", "above_valence_band_eV": null, "below_conduction_band_eV": null}, {"charges": "0/-1", "above_valence_band_eV": null, "below_conduction_band_eV": null}, {"charges": "-1/-2", "above_valence_band_eV": null, "below_conduction_band_eV": null}]}}}, "agreement": "The functionals r²SCAN+rVV10 and HSE06 agree that this defect can turn positive (a donor level) or negative (an acceptor level), and that it is stable at a charge of +1, 0, −1 and −2. A level counts here however deep it is, and needn't dope the crystal. Further charges may be stable in each. The defect has no settled list of charges in DD-RSH-CAM. Of the levels that can be compared, (0/−1) differs most: r²SCAN+rVV10 and HSE06 put it 46% and 32% of the way up their gaps, and differ by 14% of the gap. Levels that aren't settled in DD-RSH-CAM are left out of this comparison, and may differ more. These results aren't independent: the hybrids start from r²SCAN+rVV10's structures and spins, or from each other's, and try no other charge, and r²SCAN+rVV10 takes HSE06's band edges. At a charge of −2 their spins differ, with a net moment of 0 μB in r²SCAN+rVV10, 2 μB in HSE06 and 2 μB in DD-RSH-CAM.", "formation_energy_from_the_elements_in_mid_gap": {"about": "The guest comes from its element at 0 K, and any atom that it replaces returns to its own, so no compound limits their chemical potentials. The Fermi level is in the middle of HSE06's gap, and each method has its own lowest charge there. The elements have r²SCAN's structures and magnetic orders in each method, but for weak moments and moves worth under 0.05 eV, and any change that r²SCAN found in a larger supercell is added in each. Unless it's noted otherwise, the r²SCAN and rev-vdW-DF2 values are VASP's, shifted by our DFT code's difference from it on single points in r²SCAN. The HSE06 value comes from the same code and supercells as its levels, with no dispersion forces. The rev-vdW-DF2 value comes from single points in VASP on r²SCAN's structures and spins, at each charge within 0.5 eV of the lowest in r²SCAN. HSE06's and rev-vdW-DF2's formation energies haven't been checked against measurements. HSE06's value rests on elemental Mo, and a hybrid is poorly suited to a metal with partly filled d bands.", "r²SCAN+rVV10": {"program": "VASP, shifted towards our DFT code", "charge": -1, "energy_eV": 3.51}, "HSE06": {"program": "our DFT code", "charge": -1, "energy_eV": 3.48, "by_charge_with_fermi_level_at_valence_band_top_eV": {"+1": 3.5, "0": 3.7, "−1": 4.09, "−2": 4.99}}, "rev-vdW-DF2": {"program": "VASP, shifted towards our DFT code", "charge": -1, "energy_eV": 3.34}, "agreement": {"on_the_sign": "they agree", "spread_eV": 0.17, "spread_as_percent_of_the_mean_size": 5}}, "explaining_quantities": {"about": "These are for the first supercell, and the charges that came out stable, except those whose energy is only an estimate. Each functional relaxes from the last one's structure, and stops once it's predicted to gain under 8 meV more (16 in r²SCAN, after its first step), so distances may be a few hundredths of an Å off its own minimum, or still the last one's. One k-point can split bonds that should be equal, by as much as 6% for a soft centre in a narrow gap, and so a splitting of that size doesn't show a real distortion. A guest's move off its site may be false too. Orbitals are Kohn–Sham ones at the supercell's one k-point, which misses the band edges, and count from that functional's own valence-band top with no correction for the cell's charge, so they aren't transition levels. The nearest atoms needn't all be bonded.", "host_band_edges_on_r²SCAN+rVV10's_structure_with_the_mean_potentials_aligned": {"r²SCAN+rVV10": {"valence_band_top_eV": 0.0, "conduction_band_bottom_eV": 0.86}, "HSE06": {"valence_band_top_eV": -0.25, "conduction_band_bottom_eV": 0.94}}, "host_static_permittivity_in_r²SCAN_principal_values": [8.9, 20.4, 20.4], "r²SCAN+rVV10": {"moments_and_shares": "within VASP's atomic spheres", "nearest_atoms_of_the_replaced_atom_Å": {"Te": [2.71, 2.71, 2.72, 2.72, 2.72, 2.72]}, "by_charge": {"+2": {"is_settled": false, "nearest_atoms_Å": {"Te": [2.91, 2.91, 2.92, 2.92, 3.04, 3.04], "Mo": [3.47, 3.49]}, "guest_off_its_site_Å": 0.28, "largest_move_of_a_host_atom_Å": 0.33, "the_cell's_moment_μB": 2, "moment_on_the_guest_μB": 0.0, "highest_filled_orbital": {"eV": -0.15, "percent_on_the_guest": 1}, "lowest_empty_orbital": {"eV": 0.02, "percent_on_the_guest": 1}}, "+1": {"nearest_atoms_Å": {"Te": [2.93, 2.94, 2.94, 2.95, 2.97, 2.97], "Mo": [3.64, 3.64]}, "guest_off_its_site_Å": 0.11, "largest_move_of_a_host_atom_Å": 0.29, "the_cell's_moment_μB": 1, "moment_on_the_guest_μB": 0.0, "highest_filled_orbital": {"eV": -0.07, "percent_on_the_guest": 2}, "lowest_empty_orbital": {"eV": 0.17, "percent_on_the_guest": 1}}, "0": {"nearest_atoms_Å": {"Te": [2.92, 2.92, 2.93, 2.93, 2.98, 2.98], "Mo": [3.58, 3.59]}, "guest_off_its_site_Å": 0.14, "largest_move_of_a_host_atom_Å": 0.28, "the_cell's_moment_μB": 2, "moment_on_the_guest_μB": -0.01, "highest_filled_orbital": {"eV": 0.13, "percent_on_the_guest": 1}, "lowest_empty_orbital": {"eV": 0.48, "percent_on_the_guest": 1}}, "-1": {"nearest_atoms_Å": {"Te": [2.92, 2.92, 2.92, 2.92, 2.98, 2.97], "Mo": [3.54, 3.58]}, "guest_off_its_site_Å": 0.18, "largest_move_of_a_host_atom_Å": 0.3, "the_cell's_moment_μB": 1, "moment_on_the_guest_μB": 0.0, "highest_filled_orbital": {"eV": 0.45, "percent_on_the_guest": 1}, "lowest_empty_orbital": {"eV": 0.75, "percent_on_the_guest": 9}}, "-2": {"nearest_atoms_Å": {"Te": [2.92, 2.92, 2.93, 2.93, 3.05, 3.05], "Mo": [3.35, 3.37, 3.65]}, "guest_off_its_site_Å": 0.36, "largest_move_of_a_host_atom_Å": 0.33, "the_cell's_moment_μB": 0, "highest_filled_orbital": {"eV": 0.57, "percent_on_the_guest": 1}, "lowest_empty_orbital": {"eV": 0.96, "percent_on_the_guest": 7}}}}, "HSE06": {"moments_and_shares": "Hirshfeld's and Voronoi's, in our DFT code", "nearest_atoms_of_the_replaced_atom_Å": {"Te": [2.7, 2.7, 2.71, 2.71, 2.71, 2.71]}, "by_charge": {"+2": {"is_settled": false, "nearest_atoms_Å": {"Te": [2.91, 2.91, 2.92, 2.92, 3.04, 3.04], "Mo": [3.47, 3.48]}, "guest_off_its_site_Å": 0.29, "largest_move_of_a_host_atom_Å": 0.36, "the_cell's_moment_μB": 2, "moment_on_the_guest_μB": 0.04, "highest_filled_orbital": {"eV": -0.16, "percent_on_the_guest": 1}, "lowest_empty_orbital": {"eV": 0.24, "percent_on_the_guest": 3}}, "+1": {"nearest_atoms_Å": {"Te": [2.93, 2.93, 2.94, 2.94, 2.97, 2.97], "Mo": [3.65, 3.65]}, "guest_off_its_site_Å": 0.11, "largest_move_of_a_host_atom_Å": 0.31, "the_cell's_moment_μB": 1, "moment_on_the_guest_μB": 0.01, "highest_filled_orbital": {"eV": -0.1, "percent_on_the_guest": 3}, "lowest_empty_orbital": {"eV": 0.46, "percent_on_the_guest": 3}}, "0": {"nearest_atoms_Å": {"Te": [2.91, 2.91, 2.93, 2.93, 2.98, 2.98], "Mo": [3.6, 3.62]}, "guest_off_its_site_Å": 0.13, "largest_move_of_a_host_atom_Å": 0.3, "the_cell's_moment_μB": 2, "moment_on_the_guest_μB": 0.02, "highest_filled_orbital": {"eV": 0.09, "percent_on_the_guest": 4}, "lowest_empty_orbital": {"eV": 0.81, "percent_on_the_guest": 3}}, "-1": {"nearest_atoms_Å": {"Te": [2.91, 2.91, 2.92, 2.92, 2.98, 2.98], "Mo": [3.56, 3.6]}, "guest_off_its_site_Å": 0.17, "largest_move_of_a_host_atom_Å": 0.31, "the_cell's_moment_μB": 1, "moment_on_the_guest_μB": 0.02, "highest_filled_orbital": {"eV": 0.33, "percent_on_the_guest": 2}, "lowest_empty_orbital": {"eV": 1.1, "percent_on_the_guest": 8}}, "-2": {"nearest_atoms_Å": {"Te": [2.95, 2.95, 2.95, 2.95, 2.99, 2.99], "Mo": [3.59, 3.66, 3.67]}, "guest_off_its_site_Å": 0.11, "largest_move_of_a_host_atom_Å": 0.32, "the_cell's_moment_μB": 2, "moment_on_the_guest_μB": 0.09, "highest_filled_orbital": {"eV": 0.84, "percent_on_the_guest": 7}, "lowest_empty_orbital": {"eV": 1.32, "percent_on_the_guest": 7}}}}, "DD-RSH-CAM": {"moments_and_shares": "Hirshfeld's and Voronoi's, in our DFT code", "nearest_atoms_of_the_replaced_atom_Å": {"Te": [2.7, 2.7, 2.71, 2.71, 2.71, 2.71]}, "by_charge": {"+2": {"is_settled": false, "nearest_atoms_Å": {"Te": [2.92, 2.92, 2.93, 2.93, 3.05, 3.05], "Mo": [3.47, 3.49]}, "guest_off_its_site_Å": 0.29, "largest_move_of_a_host_atom_Å": 0.36, "the_cell's_moment_μB": 2, "moment_on_the_guest_μB": 0.04, "highest_filled_orbital": {"eV": -0.14, "percent_on_the_guest": 1}, "lowest_empty_orbital": {"eV": 0.25, "percent_on_the_guest": 3}}, "+1": {"is_settled": false, "nearest_atoms_Å": {"Te": [2.94, 2.94, 2.95, 2.95, 2.98, 2.98], "Mo": [3.65, 3.65]}, "guest_off_its_site_Å": 0.11, "largest_move_of_a_host_atom_Å": 0.31, "the_cell's_moment_μB": 1, "moment_on_the_guest_μB": 0.01, "highest_filled_orbital": {"eV": -0.06, "percent_on_the_guest": 3}, "lowest_empty_orbital": {"eV": 0.47, "percent_on_the_guest": 2}}, "0": {"is_settled": false, "nearest_atoms_Å": {"Te": [2.92, 2.93, 2.94, 2.94, 2.99, 2.99], "Mo": [3.6, 3.62]}, "guest_off_its_site_Å": 0.14, "largest_move_of_a_host_atom_Å": 0.31, "the_cell's_moment_μB": 2, "moment_on_the_guest_μB": 0.02, "highest_filled_orbital": {"eV": 0.11, "percent_on_the_guest": 4}, "lowest_empty_orbital": {"eV": 0.76, "percent_on_the_guest": 2}}, "-1": {"is_settled": false, "nearest_atoms_Å": {"Te": [2.92, 2.92, 2.93, 2.93, 2.99, 2.99], "Mo": [3.55, 3.6]}, "guest_off_its_site_Å": 0.18, "largest_move_of_a_host_atom_Å": 0.32, "the_cell's_moment_μB": 1, "moment_on_the_guest_μB": 0.02, "highest_filled_orbital": {"eV": 0.29, "percent_on_the_guest": 2}, "lowest_empty_orbital": {"eV": 1.04, "percent_on_the_guest": 7}}, "-2": {"is_settled": false, "nearest_atoms_Å": {"Te": [2.96, 2.96, 2.96, 2.96, 3.0, 3.0], "Mo": [3.59, 3.66, 3.67]}, "guest_off_its_site_Å": 0.11, "largest_move_of_a_host_atom_Å": 0.33, "the_cell's_moment_μB": 2, "moment_on_the_guest_μB": 0.08, "highest_filled_orbital": {"eV": 0.78, "percent_on_the_guest": 7}, "lowest_empty_orbital": {"eV": 1.28, "percent_on_the_guest": 7}}}}}, "structure": {"host": {"relaxed_in": "r²SCAN+rVV10", "relaxed_by": "our DFT code", "cell": {"a": 3.542, "c": 14.181}, "sites": [["Mo", "2c", "1/3", "2/3", 0.25], ["Te", "4f", "1/3", "2/3", 0.6235]], "starting_structure": "a measured one from the Crystallography Open Database"}, "defect_in_r²SCAN+rVV10": {"supercell_vectors_Å": [[10.627, 0.0, 0.0], [5.313, 9.203, 0.0], [0.0, 0.0, 14.181]], "the_16_nearest_atoms_from_the_guest_by_charge_Å": {"+2, not settled": [["Te", -0.3, 2.2, 1.88], ["Te", -0.3, 2.21, -1.88], ["Te", 1.76, -1.39, -1.87], ["Te", 1.76, -1.39, 1.87], ["Te", -2.13, -1.26, 1.77], ["Te", -2.13, -1.26, -1.77], ["Mo", 1.54, 3.12, 0.0], ["Mo", 3.48, -0.26, 0.0], ["Mo", -2.12, 3.13, 0.01], ["Mo", 1.66, -3.43, -0.01], ["Mo", -3.92, -0.18, 0.0], ["Mo", -2.08, -3.34, 0.0], ["Te", 3.27, 1.87, 1.74], ["Te", 3.27, 1.87, -1.74], ["Te", -3.77, 1.89, -1.79], ["Te", -3.77, 1.88, 1.8]], "+1": [["Te", -0.12, 2.26, -1.87], ["Te", -0.12, 2.26, 1.88], ["Te", 1.89, -1.26, 1.87], ["Te", 1.89, -1.26, -1.87], ["Te", -2.01, -1.19, -1.84], ["Te", -2.01, -1.18, 1.84], ["Mo", 3.64, -0.18, 0.0], ["Mo", 1.69, 3.23, 0.0], ["Mo", -1.91, 3.16, 0.0], ["Mo", 1.78, -3.26, 0.0], ["Mo", -3.77, -0.11, 0.01], ["Mo", -1.96, -3.25, -0.01], ["Te", 3.38, 1.93, -1.75], ["Te", 3.38, 1.94, 1.75], ["Te", -3.63, 1.98, -1.77], ["Te", -3.63, 1.98, 1.78]], "0": [["Te", -0.15, 2.23, -1.87], ["Te", -0.15, 2.23, 1.88], ["Te", 1.86, -1.27, 1.87], ["Te", 1.86, -1.27, -1.87], ["Te", -2.03, -1.19, 1.83], ["Te", -2.03, -1.19, -1.83], ["Mo", 1.65, 3.18, 0.0], ["Mo", 3.59, -0.19, 0.0], ["Mo", -1.92, 3.15, 0.0], ["Mo", 1.76, -3.27, 0.0], ["Mo", -3.79, -0.12, 0.0], ["Mo", -1.97, -3.25, 0.0], ["Te", 3.38, 1.93, -1.74], ["Te", 3.38, 1.93, 1.74], ["Te", -3.64, 1.96, 1.77], ["Te", -3.64, 1.96, -1.77]], "-1": [["Te", -0.18, 2.21, 1.89], ["Te", -0.18, 2.22, -1.89], ["Te", 1.83, -1.3, -1.87], ["Te", 1.83, -1.3, 1.87], ["Te", -2.03, -1.21, 1.81], ["Te", -2.03, -1.21, -1.8], ["Mo", 1.58, 3.17, 0.0], ["Mo", 3.57, -0.26, 0.0], ["Mo", -1.94, 3.11, 0.0], ["Mo", 1.71, -3.29, 0.0], ["Mo", -3.83, -0.17, 0.0], ["Mo", -1.99, -3.28, 0.0], ["Te", 3.33, 1.89, -1.72], ["Te", 3.33, 1.89, 1.72], ["Te", -3.67, 1.93, 1.77], ["Te", -3.67, 1.93, -1.76]], "-2": [["Te", -0.36, 2.15, 1.95], ["Te", -0.36, 2.16, -1.94], ["Te", 1.68, -1.4, -1.94], ["Te", 1.69, -1.4, 1.95], ["Te", -2.15, -1.25, 1.76], ["Te", -2.15, -1.25, -1.76], ["Mo", 1.42, 3.04, 0.0], ["Mo", 3.35, -0.3, 0.0], ["Mo", -2.09, 2.99, 0.0], ["Mo", 1.54, -3.32, 0.0], ["Mo", -2.16, -3.35, 0.01], ["Mo", -3.99, -0.21, 0.0], ["Te", 3.15, 1.82, -1.74], ["Te", 3.15, 1.82, 1.75], ["Te", -3.85, 1.87, 1.76], ["Te", -3.85, 1.87, -1.76]]}}}, "notes": {"on all the methods": ["Charges from +4 to −4 were calculated, in a supercell of 54 atoms whose images lie 10.6 Å apart. There, at one mean-value k-point, away from Γ, VASP relaxed 88 defect structures with PBEsol, and then, with r²SCAN+rVV10, the best at each charge that the defect held. A relaxation stops, often at its first step in the second functional, once it is predicted to gain under 4 meV more in the first or 8 meV in the second (16 after its first step), and that gain is counted. One that runs out of steps may have up to 50 meV left. The size correction (after Kumagai and Oba) uses a static permittivity of 9 to 20 by axis. That correction takes the crystal as uniform, and served for the search's comparisons of sites, structures and spins in PBEsol and r²SCAN+rVV10, and for relaxation energies. For the formation energies and levels it was then replaced, in each functional and supercell, by a like correction for a Gaussian charge in a stack of dielectric slabs, one for each layer, with 0.5 Å of vacuum between them and the same overall permittivities. That includes a dipole across the nearest gap between layers, whose size was matched to the far atoms' potentials. None of the tests against measurements used the slabs. Of the structures in PBEsol, 44 began from random distortions, at charges of +3, +2, +1, 0, −1, −2 and −3. Where PBEsol left other forms near the best there, the lowest few were relaxed in r²SCAN+rVV10 too. Last, two in PBEsol began from the best structure of a nearby charge. That stage found no clearly lower state that is counted.", "An electron that might trap itself beside it wasn't sought.", "Only the nearest neighbours are listed, so longer bonds may be left out.", "Every value leaves out spin–orbit coupling, which in r²SCAN+rVV10 hardly changes the host's gap.", "The host was relaxed with its symmetry kept. On a coarser k-mesh that both codes took, VASP's gap with the supercell's PAW files differs from our DFT code's in HSE06 by −0.004 eV (−0.3%), and in DD-RSH-CAM by +0.008 eV (+0.7%).", "DD-RSH-CAM's share of exact exchange comes from the electronic permittivity in r²SCAN, and wasn't made self-consistent. Fitted to the screening in the random-phase approximation on r²SCAN's bands, its inverse range is 1.32 Å⁻¹.", "The search can still miss a lower structure. In 91 settled defects of a random sample, twelve further random starting structures at each charge that they held lowered the least energy at some Fermi level by over 0.1 eV in 11, in r²SCAN's first supercell. The median of those falls was 0.4 eV (17% of the gap), and the largest 1.9 eV. Counting unstable charges too, 27 of 424 states fell by over 0.1 eV. This record's values include no such further random structures.", "To scale any error here, 0.1 eV is 8.4% of this crystal's gap in HSE06. The tests and other runs of ours that the methods' notes cite mostly used earlier builds of the programs."], "on r²SCAN+rVV10": ["Aligned by the mean electrostatic potential, HSE06's valence-band top lies 0.25 eV below r²SCAN+rVV10's, and its conduction-band bottom 0.08 eV above r²SCAN+rVV10's, whose gap is 0.86 eV with the supercell's settings. Unless it is said below, a deep level stays put while those edges move, so its depth changes by that edge's shift.", "With r²SCAN+rVV10, VASP also relaxed the states that are stable or nearly so in a larger supercell, of 114 atoms whose images lie 15.4 Å apart, and corrected them likewise. That changed their energies by −0.14 eV at +1, −0.23 eV at 0, −0.44 eV at −1, −0.57 eV at −2 and −0.58 eV at −3. In that cell they and the perfect crystal were last relaxed with four k-points in place of one, which by itself changed their energies by up to 0.02 eV, except that a state with a trapped or a widely spread carrier kept one, and takes that change from a state without it. One more state was run in that cell, but at a charge of +2, a carrier that was held in the first cell didn't stay localised there by our test, which can be too strict, so its energy is less sure. The results include those changes, while the structures and the relaxation that follows a capture are the first cell's. Any other charge takes the change of the nearest one that was repeated. Counting from the valence-band top, the first cell alone gave (+2/+1) at 0.13 eV; (+1/0) at 0.41 eV; (0/−1) at 0.75 eV; (−1/−2) at 1.04 eV. Not all of that is settled. A still larger cell might move (0/−1), (−1/−2) and the formation energy by up to as much again, either way.", "At a charge of 0, with two unpaired electrons and 79% of the atoms' spin on five Mo, it has 6 Te at 2.92 to 2.98 Å, where Mo had 6 Te at 2.72 Å. At a charge of −1, with one unpaired electron and 72% of the atoms' spin on four Mo, it has 6 Te at 2.92 to 2.98 Å and 1 Mo at 3.54 Å, where Mo had 6 Te at 2.72 Å and 1 Mo at 3.54 Å. At a charge of +1, with one unpaired electron and 52% of the atoms' spin on two Mo, it has 6 Te at 2.93 to 2.97 Å, where Mo had 6 Te at 2.72 Å. At a charge of +2, with two unpaired electrons and 41% of the atoms' spin on two Mo, it has 6 Te at 2.91 to 3.04 Å and 2 Mo at 3.48 Å, where Mo had 6 Te at 2.72 Å and 2 Mo at 3.54 Å, and lies 0.3 Å off the site. At a charge of −2, it has 6 Te at 2.92 to 3.05 Å and 2 Mo at 3.36 Å, where Mo had 6 Te at 2.72 Å and 2 Mo at 3.54 Å, and lies 0.4 Å off the site.", "At a charge of 0 the defect can capture an electron from the conduction-band bottom, which frees 0.64 eV. The atoms then move, by 1.5 amu^½ Å in mass-weighted distance, and give 0.01 eV to phonons, so the emission peaks at 0.63 eV. They relax too little within the cell for the phonons' energy to be told from noise, but by a classical estimate the band is 0.06 eV wide at half its height at 300 K. The two states' parabolas cross 6.8 eV up, which is the classical barrier to capture without light. Any error in HSE06's gap passes into these energies. With so little relaxation the barrier can't be told from noise either. In our tests of an earlier version of this method in GaN, emission peaks were 0.15 to 0.9 eV too low, or 4 to 26% of its gap.", "Each layer's mean position in its plane was held, since in a supercell one defect can make whole layers slide, as it couldn't in a large crystal. The spin isn't settled, since in the first supercell, with three unpaired electrons the charge of +1 lies only about 0.05 eV higher than with one; and with no unpaired electrons the charge of 0 lies only about 0.11 eV higher than with two; and with three unpaired electrons the charge of −1 lies only about 0.08 eV higher than with one; and with two unpaired electrons the charge of −2 lies only about 0.04 eV higher than with none. Spin–orbit coupling is left out, and could move a level in the 6p shell of Pb by half an eV or more, though hardly one in its 6s shell. That near the conduction-band bottom, and at so high a charge, (−1/−2) may not lie in the gap at all, given the error of the correction for the cell's size.", "At a charge of +2 the last hole lies on the host, is repelled by the defect, and is bound by less than the valence-band top moves from r²SCAN to HSE06, so that charge isn't counted. Whether a charge more positive than +1 is stable isn't known, since that turns on an energy that this method can't give.", "These numbers aren't settled, and are only for information. With the Fermi level at the valence-band top, the formation energy came out at 3.69 eV at a charge of +3 and 3.16 eV at +2. Counted from the valence-band top, the runs put the level (+2/+1) at 0.13 eV.", "At a charge of −3 and −4, where it isn't stable, the last carriers may be the band's own, which only so small a cell holds near the defect. The charge 0 is stable by only 0.12 eV, which is within this method's error, so it may not be stable at all.", "The chemical potentials rest on energies at 0 K in r²SCAN+rVV10, by our DFT code, of the elements, the host and any competing phases, each relaxed within its symmetry and searched for lower magnetic states in small cells. Those phases were picked from lists of known and predicted crystals by earlier calculations and learned potentials' estimates, so one may have been missed. Unmeasured cells that seem to be only the host with a little of the guest weren't counted."], "on HSE06": ["Our DFT code then relaxed the perfect cell and twelve of the defect's structures in HSE06, on the same lattice but without dispersion forces. The perfect cell's atoms moved by up to 0.02 Å, which gained 0.13 eV, and the defect's structures were given the same moves beforehand. The valence-band top and the gap of 1.21 eV are HSE06's by our DFT code for the crystal's own cell, whose atoms were relaxed likewise, but on a k-mesh and with its symmetry kept. That widened the gap by 0.02 eV.", "A charge of +2 isn't counted, since in r²SCAN the last carrier at +2 lies on the host, and is repelled by the defect.", "At each structure's end our DFT code searched for a lower electronic state, with the net spin free. The atoms were held in that search, so it can miss a state that is lower only once they have moved. At a charge of −4 it found a state 0.21 eV lower, with a net moment of 2.0 μB, which isn't counted, since the host's atoms take moments in it.", "With r²SCAN+rVV10, VASP also relaxed the states that are stable or nearly so in a larger supercell, of 114 atoms whose images lie 15.4 Å apart, and corrected them likewise. That changed their energies by −0.14 eV at +1, −0.23 eV at 0, −0.44 eV at −1, −0.57 eV at −2 and −0.58 eV at −3. In that cell they and the perfect crystal were last relaxed with four k-points in place of one, which by itself changed their energies by up to 0.02 eV, except that a state with a trapped or a widely spread carrier kept one, and takes that change from a state without it. One more state was run in that cell, but at a charge of +2, a carrier that was held in the first cell didn't stay localised there by our test, which can be too strict, so its energy is less sure. HSE06 wasn't run in that cell, and its energies at those charges are given the same changes. A still larger cell might move a level by up to as much again, either way. Any other charge takes the change of the nearest one that was repeated.", "As the Fermi level rises through the gap, the defect's charge seems to go from +2 to +1, then 0, then −1, then −2. (+2/+1) isn't settled, and came out 0.03 eV above the valence-band top and 1.18 eV below the conduction-band bottom. (+1/0) lies 0.20 eV above the valence-band top and 1.01 eV below the conduction-band bottom. (0/−1) lies 0.39 eV above the valence-band top and 0.82 eV below the conduction-band bottom. (−1/−2) lies 0.90 eV above the valence-band top and 0.31 eV below the conduction-band bottom.", "Counting from the valence-band top, the study from r²SCAN+rVV10's energies, in HSE06's gap of 1.19 eV on r²SCAN's structure, has (+2/+1) at 0.13 eV; (+1/0) at 0.32 eV; (0/−1) at 0.55 eV; (−1/−2) at 0.91 eV. Not all of that study's levels are settled.", "At a charge of 0, with two unpaired electrons and 88% of the atoms' spin on six Mo, it has 6 Te at 2.91 to 2.98 Å, where Mo had 6 Te at 2.71 Å. At a charge of +1, with one unpaired electron and 50% of the atoms' spin on two Mo, it has 6 Te at 2.93 to 2.97 Å, where Mo had 6 Te at 2.71 Å. At a charge of −1, with one unpaired electron and 84% of the atoms' spin on five Mo, it has 6 Te at 2.91 to 2.98 Å, where Mo had 6 Te at 2.71 Å. At a charge of +2, with two unpaired electrons and 63% of the atoms' spin on three Mo and two Te, it has 6 Te at 2.91 to 3.04 Å and 2 Mo at 3.48 Å, where Mo had 6 Te at 2.71 Å and 2 Mo at 3.54 Å, and lies 0.3 Å off the site. At a charge of −2, with two unpaired electrons and 79% of the atoms' spin on six Mo, it has 6 Te at 2.95 to 2.99 Å and 1 Mo at 3.59 Å, where Mo had 6 Te at 2.71 Å and 1 Mo at 3.54 Å.", "In HSE06 some of the charge is in a band at a charge of +3, so that state is left out.", "The defect's own relaxation in HSE06 gained 0.02 eV at +2, 0.02 eV at +1, 0.02 eV at 0, 0.03 eV at −1, 0.03 eV at −2, 0.02 eV at −3 and 0.01 eV at −4.", "At a charge of 0 the defect can capture an electron from the conduction-band bottom, which frees 0.82 eV. The atoms then move, by 1.3 amu^½ Å in mass-weighted distance, and give 0.03 eV to phonons, so the emission peaks at 0.79 eV. They relax too little within the cell for the phonons' energy to be told from noise, but by a classical estimate the band is 0.09 eV wide at half its height at 300 K. As it came, that energy is 21 meV, for a Huang–Rhys factor of 1.3, which is only for information. The two states' parabolas cross 5.7 eV up, which is the classical barrier to capture without light. Any error in HSE06's gap passes into these energies. With so little relaxation the barrier can't be told from noise either. This hybrid's light, as it's calculated here, wasn't checked against measurement.", "Each layer's mean position in its plane was held, since in a supercell one defect can make whole layers slide, as it couldn't in a large crystal. Spin–orbit coupling is left out, and could move a level in the 6p shell of Pb by half an eV or more, though hardly one in its 6s shell. That near the valence-band top, and at so high a charge, (+2/+1) may not lie in the gap at all, given the error of the correction for the cell's size.", "The charge 0 is stable by only 0.10 eV, which is within this method's error, so it may not be stable at all."], "on DD-RSH-CAM": ["Our DFT code then relaxed the perfect cell and twelve of the defect's structures in DD-RSH-CAM, on the same lattice but without dispersion forces. The perfect cell's atoms moved by up to 0.02 Å, which gained 0.09 eV, and the defect's structures were given the same moves beforehand. The valence-band top and the gap of 1.14 eV are DD-RSH-CAM's by our DFT code for the crystal's own cell, whose atoms were relaxed likewise, but on a k-mesh and with its symmetry kept. That widened the gap by 0.01 eV. DD-RSH-CAM's share of exact exchange falls from 100% at short range to 6% at long range, which is the inverse of the crystal's electronic permittivity, and is half way between at 0.4 Å. Where a band edge is made of d levels whose shell isn't full, DD-RSH-CAM's gap can be far too wide: by 1 to 3 eV in the monoxides from MnO to NiO (Liu et al., 2020, J. Phys.: Condens. Matter 32, 015502). In our tests it is 0.7 eV too wide in TiO₂, whose shell is empty, and in LiCoO₂, whose cobalt has no moment, it is 6.5 eV where HSE06 gives 4.2.", "A charge of +2 isn't counted, since in r²SCAN the last carrier at +2 lies on the host, and is repelled by the defect.", "At each structure's end our DFT code searched for a lower electronic state, with the net spin free. The atoms were held in that search, so it can miss a state that is lower only once they have moved. At a charge of +3 it found a state 0.03 eV lower, with a net moment of 3.0 μB, which isn't counted, since a carrier is in a band or a wide orbital there, which gains too much by exchange with itself in so small a cell. At a charge of −4 it found a state 0.28 eV lower, with a net moment of 2.0 μB, which isn't counted, since the host's atoms take moments in it.", "With r²SCAN+rVV10, VASP also relaxed the states that are stable or nearly so in a larger supercell, of 114 atoms whose images lie 15.4 Å apart, and corrected them likewise. That changed their energies by −0.14 eV at +1, −0.23 eV at 0, −0.44 eV at −1, −0.57 eV at −2 and −0.58 eV at −3. In that cell they and the perfect crystal were last relaxed with four k-points in place of one, which by itself changed their energies by up to 0.02 eV, except that a state with a trapped or a widely spread carrier kept one, and takes that change from a state without it. One more state was run in that cell, but at a charge of +2, a carrier that was held in the first cell didn't stay localised there by our test, which can be too strict, so its energy is less sure. DD-RSH-CAM wasn't run in that cell, and its energies at those charges are given the same changes. A still larger cell might move a level by up to as much again, either way. Any other charge takes the change of the nearest one that was repeated.", "As the Fermi level rises through the gap, the defect's charge seems to go from +2 to +1, then 0, then −1, then −2. (+2/+1) isn't settled, and came out 0.02 eV above the valence-band top and 1.12 eV below the conduction-band bottom. (+1/0) isn't settled, and came out 0.19 eV above the valence-band top and 0.95 eV below the conduction-band bottom. (0/−1) isn't settled, and came out 0.35 eV above the valence-band top and 0.79 eV below the conduction-band bottom. (−1/−2) isn't settled, and came out 0.87 eV above the valence-band top and 0.27 eV below the conduction-band bottom.", "Counting from the valence-band top, the study from r²SCAN+rVV10's energies, in HSE06's gap of 1.2 eV, has (+2/+1) at 0.13 eV; (+1/0) at 0.32 eV; (0/−1) at 0.55 eV; (−1/−2) at 0.91 eV. That puts (+2/+1) 1.06 eV, (+1/0) 0.87 eV, (0/−1) 0.64 eV and (−1/−2) 0.28 eV below HSE06's conduction-band bottom. Not all of that study's levels are settled.", "At a charge of 0, with two unpaired electrons and 82% of the atoms' spin on six Mo, it has 6 Te at 2.92 to 2.99 Å, where Mo had 6 Te at 2.71 Å. At a charge of +1, with one unpaired electron and 49% of the atoms' spin on two Mo, it has 6 Te at 2.94 to 2.98 Å, where Mo had 6 Te at 2.71 Å. At a charge of −1, with one unpaired electron and 82% of the atoms' spin on five Mo, it has 6 Te at 2.92 to 2.99 Å and 1 Mo at 3.55 Å, where Mo had 6 Te at 2.71 Å and 1 Mo at 3.54 Å. At a charge of +2, with two unpaired electrons and 71% of the atoms' spin on five Mo and two Te, it has 6 Te at 2.92 to 3.05 Å and 2 Mo at 3.48 Å, where Mo had 6 Te at 2.71 Å and 2 Mo at 3.54 Å, and lies 0.3 Å off the site. At a charge of −2, with two unpaired electrons and 79% of the atoms' spin on six Mo, it has 6 Te at 2.96 to 3.00 Å and 1 Mo at 3.59 Å, where Mo had 6 Te at 2.71 Å and 1 Mo at 3.54 Å.", "The defect's own relaxation in DD-RSH-CAM gained 0.03 eV at +3, 0.02 eV at +2, 0.02 eV at +1, 0.02 eV at 0, 0.03 eV at −1, 0.04 eV at −2, 0.03 eV at −3 and 0.01 eV at −4.", "The following capture's numbers are only for information, and aren't settled, since its level isn't. At a charge of 0 the defect can capture an electron from the conduction-band bottom, which frees 0.79 eV. The atoms then move, by 1.3 amu^½ Å in mass-weighted distance, and give 0.03 eV to phonons, so the emission peaks at 0.77 eV. They relax too little within the cell for the phonons' energy to be told from noise, but by a classical estimate the band is 0.09 eV wide at half its height at 300 K. As it came, that energy is 20 meV, for a Huang–Rhys factor of 1.4, which is only for information. The two states' parabolas cross 5.3 eV up, which is the classical barrier to capture without light. Any error in DD-RSH-CAM's gap passes into these energies.", "Each layer's mean position in its plane was held, since in a supercell one defect can make whole layers slide, as it couldn't in a large crystal. Spin–orbit coupling is left out, and could move a level in the 6p shell of Pb by half an eV or more, though hardly one in its 6s shell. That near the valence-band top, and at so high a charge, (+2/+1) may not lie in the gap at all, given the error of the correction for the cell's size. That near the conduction-band bottom, and at so high a charge, (−1/−2) may not lie in the gap at all, given the error of the correction for the cell's size."]}, "run_times": ["HSE06 single point, with a search for lower states, in our DFT code, 2 runs (54 atoms): 388 to 651 s each on 8 vCPUs (AMD EPYC).", "HSE06 relaxation, with a search for lower states, in our DFT code, 13 runs (54 atoms): 198 to 9,183 s each on 8 vCPUs (AMD EPYC, Intel Xeon).", "HSE06 band edges of the host in our DFT code (6 atoms): 5 s on 16 vCPUs (AMD EPYC).", "HSE06 relaxation of the host's own cell in our DFT code (6 atoms): 12 s on 8 vCPUs (AMD EPYC).", "HSE06 band edges of the host in our DFT code (6 atoms): 23 s on 8 vCPUs (Intel Xeon).", "DD-RSH-CAM single point, with a search for lower states, in our DFT code, 2 runs (54 atoms): 519 to 670 s each on 8 vCPUs (AMD EPYC).", "DD-RSH-CAM relaxation, with a search for lower states, in our DFT code, 13 runs (54 atoms): 305 to 8,644 s each on 8 vCPUs (AMD EPYC, Intel Xeon).", "DD-RSH-CAM band edges of the host in our DFT code (6 atoms): 8 s on 16 vCPUs (AMD EPYC).", "DD-RSH-CAM relaxation of the host's own cell in our DFT code (6 atoms): 12 s on 8 vCPUs (AMD EPYC).", "DD-RSH-CAM band edges of the host in our DFT code (6 atoms): 22 s on 8 vCPUs (Intel Xeon).", "HSE06 single point of a reference in our DFT code, 2 runs (1 atoms): 11 to 15 s each on 8 vCPUs (AMD EPYC).", "r²SCAN+rVV10 single point, with a search for lower states, in our DFT code, 6 runs (54 atoms): 153 to 1,695 s each on 8 vCPUs (AMD EPYC, Intel Xeon).", "r²SCAN+rVV10 single point of a reference in our DFT code, 2 runs (1 atoms): 4 s each on 8 vCPUs (AMD EPYC).", "G₀W₀ of the host in our DFT code (6 atoms): 19 s on 16 vCPUs (AMD EPYC).", "G₀W₀ of a doped supercell in our DFT code (54 atoms): 105 s on 16 vCPUs (AMD EPYC)."]}